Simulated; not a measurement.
{"material": "A free film of non-polar orthorhombic (Pbcn) HfO2 with (100) faces, 6 layers of cations thick, at its crystal's own lattice, with 2 × (H2O taken up) on each face of the cell", "series": ["A free film of HfO2 with faces that come from the fluorite cube's {100}, 6 layers of cations thick, at its crystal's own lattice, with 2 × (H2O taken up) on each face of the cell. What changes is the phase and its face.", "A free film of non-polar orthorhombic (Pbcn) HfO2 with (100) faces, 6 layers of cations thick, at its crystal's own lattice, with both faces ended alike. What changes is the ending.", "A free film of non-polar orthorhombic (Pbcn) HfO2 with (100) faces, 6 layers of cations thick, at its crystal's own lattice, with n × (H2O taken up) on each face of the cell. What changes is the number n.", "A free film of a compound in the phase non-polar orthorhombic (Pbcn) with (100) faces, 6 layers of cations thick, at its crystal's own lattice, with 2 × (H2O taken up) on each face of the cell. What changes is the compound."], "method": "Plane-wave PAW DFT in VASP 6.6.1, with static nuclei and a 600 eV cutoff, on a neutral periodic film of Hf12O28H8 with 14 Å of vacuum and a dipole correction. It was cut from the crystal's r²SCAN+rVV10 structure (indexed on a cell of 4.899, 5.708 and 5.204 Å at 90.0°, 90.0° and 90.0°), with a face of 5.204 × 5.708 Å at 90.0°. Energies are on a 2×2 k-mesh that is shifted off Γ. Levels are on a 2×2 one with Γ, which can miss a band's edge, and so are HSE06's energies, as differences from r²SCAN+rVV10's. One-shot HSE06 is HSE06's energy and levels on r²SCAN+rVV10's orbitals, without self-consistency. There is no vibrational energy, substrate or electrode. The learned potential PET-MAD, with an electrostatic term of ours, relaxed 809 arrangements of a face on 2 cuts of the crystal, with the inside held, and then 64 whole films. It also relaxed 3 starts made from the forms that like films take at another thickness or strain, in a smaller cell or in a like compound. With steps from PET-MAD, r²SCAN+rVV10 relaxed 3 structures, and this is the lowest that keeps the phase. The others ended +0.10 and +0.11 eV from it. No larger cell was searched, and no other phase unless this film or a like one fell into it. Every atom was free, with no symmetry. The other functionals' values are single points on that structure and on its crystal's. By our own marks, a film keeps its phase if at most a twentieth of its middle layers' bonds break, as few are new, and as vectors they lie within 0.35 Å of the crystal's on average. A bond that moves by over 1.2 Å counts as broken.", "known_errors": ["r²SCAN+rVV10's adsorption energies of water, with no vibrations, against 10 heats measured on oxides' powders: 39% off on average (our mark is 25%), and 10 are too large in size; the changes between them are 59% off (mark 50%), and 26 of 33 go the right way. This missed our marks.", "r²SCAN+rVV10's adsorption energies of water and ammonia, with no vibrations, against 6 from thermal desorption off single faces of TiO2 and MgO: 24% off on average (our mark is 25%), and 5 are too large in size; the changes between them are 40% off (mark 50%), and 6 of 6 go the right way. This met our marks.", "r²SCAN+rVV10's surface energies with water, against 7 measured on powders: 62% off on average (our mark is 25%), and 0 are too large in size; the changes between them are 92% off (mark 50%), and 13 of 17 go the right way. This missed our marks.", "The crystals' ionisation energies in HSE06, one-shot or self-consistent, against 9 from photoemission on oxides and GaN: 7% off on average (our mark is 10%), and 3 are too large in size; the changes between them are 71% off (mark 50%), and 24 of 27 go the right way. This missed our marks.", "A search with twice the effort, from another seed, found a lower form, by over 0.02 J/m², in 3 of 34 films with an ending or moved ions that keep their phase. The largest gain was 0.09 J/m², or 8% of their mean surface energy.", "The records give the forms so found, but a film with no such start may have missed as much.", "With hydrogen on the faces, the levels depend on which of several nearly tied arrangements is lowest. In 33 of our first 94 watered films with several forms, those within 0.1 eV of each other differed by over 0.5 eV in the vacuum's step, and by up to 1.9 eV, or 30% of an ionisation energy.", "In PBEsol, Quantum ESPRESSO's energies for each area differ from VASP's by 1.1% on average, in 82 of our bare films.", "On average over the 348 of our bare HfO2 films that had both, one-shot HSE06 differs from self-consistent HSE06 by 0.3% in the energy for each area, +0.05 eV (+0.6%) in the ionisation energy and +0.13 eV (+2.5%) in the gap.", "Another code, our DFT code, with its own PAW files, puts the polar, antipolar and tetragonal crystals' r²SCAN+rVV10 energies over the monoclinic's within 2.1 meV per cation of VASP's, and within 3.5%."], "doubts": ["Some of these results are doubtful; see the notes after them."], "thickness_at_the_crystal's_density_nm": 1.47, "r²SCAN+rVV10_phase": "Of the 36 bonds that its middle has as cut, it has broken 0, and it has made 0 new. As vectors they lie 0.01 Å from the crystal's. The coordination there is 5.9. So it keeps its phase.", "energies": {"about": "The film's energy over that of its crystal and the gases, for the area of its two faces, so it's their mean. The cell takes up 4 H2O, as free molecules at 0 K.", "surface_energy_J_per_m2": {"r²SCAN+rVV10": -0.027, "r²SCAN": -0.08, "PBEsol": -0.123, "LDA": -0.377, "one-shot HSE06": -0.004, "HSE06": -0.01}, "the_compound's_usual_phase": "monoclinic (P2₁/c)", "the_film's_energy_over_that_phase's_crystal_and_the_gases_meV_per_cation": {"r²SCAN+rVV10": 112.0, "r²SCAN": 68.0, "PBEsol": 95.3, "LDA": 68.2, "one-shot HSE06": 64.3, "HSE06": 62.5}, "its_own_crystal's_part_of_that_meV_per_cation": {"r²SCAN+rVV10": 120.4, "r²SCAN": 92.7, "PBEsol": 133.1, "LDA": 184.9, "one-shot HSE06": 65.4, "HSE06": 65.5}, "coverage": "6.73 × (H2O taken up) per nm²", "energy_of_the_change_from_the_bare_film_eV": {"for": "each (H2O taken up)", "r²SCAN+rVV10": -2.201, "r²SCAN": -2.036, "PBEsol": -1.904, "LDA": -2.32, "one-shot HSE06": -1.81, "HSE06": -1.808, "methods_agree_on_the_sign": "yes"}}, "r²SCAN+rVV10_stress": {"about": "The film's stress beyond its crystal's, as the mean of its two faces. It's positive where a face would shrink, and x is along the cell's first axis.", "surface_stress_N_per_m": {"xx": -1.74, "yy": -0.19, "xy": 0.0}}, "levels_eV": {"the_top's_vacuum_over_the_bottom's": {"r²SCAN+rVV10": 0.0, "r²SCAN": 0.0, "PBEsol": 0.0, "LDA": 0.0, "HSE06": 0.0}, "about_the_edges": "Against the vacuum beside each face. The film's own edges are its last filled and first empty levels, wherever in the film they lie. The crystal's edges are those of the bulk, placed by the mean potential at the middle layers' cations, so they leave out surface states and confinement.", "the_film's_own_edges": {"r²SCAN+rVV10": {"top": {"ionisation_energy": 7.56, "electron_affinity": 2.03}, "bottom": {"ionisation_energy": 7.56, "electron_affinity": 2.03}, "gap": 5.53}, "one-shot HSE06": {"top": {"ionisation_energy": 8.33, "electron_affinity": 1.55}, "bottom": {"ionisation_energy": 8.32, "electron_affinity": 1.55}, "gap": 6.77}, "HSE06": {"top": {"ionisation_energy": 8.35, "electron_affinity": 1.69}, "bottom": {"ionisation_energy": 8.35, "electron_affinity": 1.69}, "gap": 6.66}}, "the_crystal's_edges": {"r²SCAN+rVV10": {"top": {"ionisation_energy": 7.56, "electron_affinity": 2.18}, "bottom": {"ionisation_energy": 7.56, "electron_affinity": 2.18}, "gap": 5.38}, "one-shot HSE06": {"top": {"ionisation_energy": 8.3, "electron_affinity": 1.7}, "bottom": {"ionisation_energy": 8.3, "electron_affinity": 1.7}, "gap": 6.59}, "HSE06": {"top": {"ionisation_energy": 8.33, "electron_affinity": 1.85}, "bottom": {"ionisation_energy": 8.33, "electron_affinity": 1.85}, "gap": 6.48}}, "change_in_the_crystal's_ionisation_energy_from_the_bare_film_as_the_faces'_mean": {"r²SCAN+rVV10": -0.57, "one-shot HSE06": -0.57, "HSE06": -0.54, "methods_agree_on_the_sign": "yes"}}, "r²SCAN+rVV10_structure": {"about": "Coordinations are Hoppe's effective ones, with their weighted bond lengths. An anion's charge is Bader's, with its hydrogens'. A face's anions are those down to 1.2 Å under its outer layer of cations.", "space_group_within_0.05_A": "Pca2_1", "its_cut_leaves_two_like_faces": true, "the_crystal": {"coordination": 5.9, "bond_A": 2.081, "bader_charge_e": 2.67, "anions": ["8 O on 3 cations at 2.09 Å, -1.33 e"]}, "layers_of_cations_from_the_top": {"coordination": [5.8, 5.9, 5.9, 5.9, 5.9, 5.8], "bond_A": [2.074, 2.08, 2.081, 2.081, 2.08, 2.074], "bader_charge_e": [2.68, 2.66, 2.66, 2.66, 2.66, 2.68]}, "spacings_between_them_A": [2.46, 2.449, 2.451, 2.449, 2.46], "their_changes_from_the_crystal's_percent": [0.4, 0.0, 0.1, 0.0, 0.4], "each_face's_anions_and_any_foreign_ones_inside": {"top": ["2 O on 3 cations at 2.10 Å, -1.33 e", "2 OH on 1 cation at 2.00 Å, -0.67 e", "2 OH on 2 cations at 2.11 Å, -0.67 e"], "bottom": ["2 O on 3 cations at 2.10 Å, -1.33 e", "2 OH on 1 cation at 2.00 Å, -0.67 e", "2 OH on 2 cations at 2.11 Å, -0.67 e"]}, "cell_A": [[5.204, 0.0, 0.0], [0.0, 5.708, 0.0], [0.0, 0.0, 29.8]], "fractional_positions": {"H": "0.9734 0.0470 0.7643; 0.4734 0.9517 0.7643; 0.1471 0.7171 0.7567; 0.6471 0.2815 0.7567; 0.1471 0.2173 0.2433; 0.6470 0.7815 0.2433; 0.4732 0.4518 0.2357; 0.9733 0.5471 0.2357", "O": "0.6433 0.9310 0.7514; 0.1433 0.0676 0.7514; 0.5592 0.4130 0.7431; 0.0592 0.5856 0.7431; 0.9143 0.3904 0.6698; 0.4144 0.6081 0.6698; 0.4231 0.1045 0.6603; 0.9231 0.8940 0.6603; 0.0755 0.1041 0.5861; 0.5755 0.8945 0.5861; 0.0742 0.6030 0.5785; 0.5742 0.3956 0.5785; 0.4218 0.6045 0.5040; 0.9218 0.3943 0.5040; 0.9218 0.8943 0.4960; 0.4218 0.1045 0.4960; 0.5741 0.8957 0.4215; 0.0741 0.1030 0.4215; 0.0755 0.6042 0.4139; 0.5755 0.3945 0.4139; 0.9230 0.3940 0.3397; 0.4230 0.6047 0.3397; 0.4143 0.1083 0.3302; 0.9142 0.8905 0.3302; 0.0591 0.0858 0.2569; 0.5591 0.9131 0.2569; 0.6431 0.4312 0.2486; 0.1431 0.5677 0.2486", "Hf": "0.7391 0.6881 0.7059; 0.2391 0.3105 0.7058; 0.2488 0.8197 0.6233; 0.7487 0.1789 0.6233; 0.2486 0.3200 0.5411; 0.7486 0.6787 0.5411; 0.2485 0.8200 0.4589; 0.7486 0.1787 0.4589; 0.2487 0.3198 0.3767; 0.7487 0.6790 0.3767; 0.2390 0.8107 0.2942; 0.7390 0.1882 0.2941"}}, "notes_on_the_results": {"doubts": ["The bare film that its change counts from is only metastable, 0.37 J/m² over one that has left the phase, in r²SCAN+rVV10."]}, "run_times": ["a crystal's r²SCAN+rVV10 relaxation in VASP, with steps from PET-MAD, 2 runs (12 atoms): 415 to 473 s each on 16 vCPUs (AMD EPYC).", "a search of the faces with the learned potential PET-MAD, 6 runs (36 to 48 atoms): 114 to 333 s each on 16 vCPUs (AMD EPYC, Intel Xeon).", "a film's r²SCAN+rVV10 relaxation in VASP, with steps from PET-MAD, 7 runs (36 to 48 atoms): 513 to 1,002 s each on 16 vCPUs (AMD EPYC, Intel Xeon).", "relaxations with the learned potential PET-MAD, 7 runs (36 to 48 atoms): 28 to 84 s each on 8 vCPUs (AMD EPYC, Intel Xeon).", "a film's single points in VASP, in r²SCAN+rVV10, r²SCAN, PBEsol and the LDA, with Bader's charges by critic2, 2 runs (36 to 48 atoms): 642 to 857 s each on 16 vCPUs (AMD EPYC).", "a film's one-shot HSE06 single point in VASP, after one in r²SCAN+rVV10, 2 runs (36 to 48 atoms): 400 to 565 s each on 16 vCPUs (AMD EPYC).", "a film's HSE06 single point in VASP, after one in r²SCAN+rVV10, 2 runs (36 to 48 atoms): 1,228 to 3,087 s each on 32 vCPUs (AMD EPYC).", "a crystal's single points in VASP, in r²SCAN+rVV10, r²SCAN, PBEsol and the LDA, with Bader's charges by critic2 (12 atoms): 166 s on 8 vCPUs (AMD EPYC).", "a crystal's one-shot HSE06 single point in VASP, after one in r²SCAN+rVV10, 3 runs (12 atoms): 105 to 192 s each on 8 vCPUs (AMD EPYC).", "a crystal's HSE06 single point in VASP, after one in r²SCAN+rVV10 (12 atoms): 637 s on 16 vCPUs (AMD EPYC).", "a crystal's single points in VASP, in r²SCAN+rVV10, r²SCAN, PBEsol and the LDA, with Bader's charges by critic2, 2 runs (12 atoms): 176 to 228 s each on 16 vCPUs (AMD EPYC).", "a crystal's HSE06 single point in VASP, after one in r²SCAN+rVV10, 2 runs (12 atoms): 583 to 905 s each on 32 vCPUs (AMD EPYC).", "a molecule's r²SCAN+rVV10 relaxation in VASP, and its single points in the other functionals (3 atoms): 457 s on 16 vCPUs (AMD EPYC)."]}